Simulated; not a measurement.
{"formula": "BaSiO3", "space_group": "C2/c", "property": "surface energy and band edges", "of": {"face": "(1 1 0)", "termination": "half a plane of Ba, with O at 0.20 Å, O at 0.77 Å, Ba at 0.95 Å and Si at 1.14 Å beneath it as cut"}, "method": {"name": "r²SCAN on a slab, with HSE06 for the band edges that are marked so", "program": "dft", "known_error": "In our tests on ten faces, ionisation energies were on average 0.4 eV off in HSE06 and 0.8 in r²SCAN, and up to 1.1 and 1.7 too low (MgO), and seven faces' affinities 0.3 and 0.4 eV off on average, and up to 0.9 and 1.2; the surface energy is untested."}, "notes": ["The band edges are the crystal's own, and leave out the face's states in the gap.", "The cut leaves half of one plane on each side, and a face that ends in a whole plane can have very different values.", "The cut breaks 12.4 Ba–O (2.66 to 2.84 Å) bonds per nm², for the two new faces together.", "The slab is bare and stoichiometric. A learned potential (PET-OMat) chose its cut and starting positions, from which r²SCAN relaxed it, with its middle held. A reconstruction may have been missed.", "The remaining notes are on the crystal's structure and ground state.", "The gap in r²SCAN is typically 20 to 30% too narrow, by our tests."], "caution": "Some of these results are doubtful; see the notes after them.", "structure": {"cell": {"a": 12.977, "b": 7.513, "c": 11.343, "beta": 111.82}, "sites": [["Ba", "4c", 0.25, 0.25, 0], ["Ba", "8f", 0.0879, 0.2376, 0.4991], ["Si", "4e", 0, 0.8208, 0.25], ["Si", "8f", 0.1188, 0.463, 0.2466], ["O", "4e", 0, 0.3796, 0.25], ["O", "8f", 0.0448, 0.0763, 0.8826], ["O", "8f", 0.101, 0.316, 0.748], ["O", "8f", 0.125, 0.4121, 0.1128], ["O", "8f", 0.2145, 0.4122, 0.379]], "relaxed_in": "r²SCAN", "starting_structure": "a calculated one from the Alexandria database", "slab": {"atoms": 180, "thickness_A": 19.1, "surface_cell": {"a": 11.34, "b": 15.0, "gamma": 71.2}}}, "values": {"surface_energy_J_per_m2": 0.67, "ionisation_energy_eV": 5.7, "electron_affinity_eV": 0.5, "ionisation_energy_hse06_eV": 6.47, "electron_affinity_hse06_eV": 0.19, "gap_at_face_eV": 3.73, "filled_surface_states_above_valence_top_eV": 0.83, "empty_surface_states_below_conduction_bottom_eV": 0.64, "tensile_surface_stress_averaged_over_directions_N_per_m": -0.2, "outer_atoms_move_out_from_slab_middle_A": {"Ba": -0.2}}, "ground_state": {"method": "r²SCAN", "program": "dft", "energy_above_hull_meV_per_atom": 0, "magnetic_order": "none"}, "notes_on_the_results": {"notes": ["The lowest of the face's empty states lies only 1.13 eV under the vacuum level, and so may reach well outside the face."]}, "run_times": {"this_property": ["The learned potential PET-OMat, first guess at the structure, which DFT may not use (30 atoms): 20 s on 4 vCPUs (AMD EPYC).", "The learned potential PET-OMat, screening and relaxations of candidate slabs, 3 runs (at most 128 atoms): from 4.4 min (1 face) to 17 min (13 faces) on 16 vCPUs (AMD EPYC), summing to 27 min.", "r²SCAN relaxation in a fixed cell, 6 runs (cell with vacuum): from 48 s (60 atoms, 6 k-points, 5 steps) to 4.1 min (180 atoms, 4 k-points, 6 steps) on 16 vCPUs, summing to 13 min.", "r²SCAN single point, 10 runs: from 23 s (90 atoms, 2 k-points, cell with vacuum) to 3.7 min (180 atoms, 4 k-points, cell with vacuum) on 16 vCPUs, summing to 13 min.", "r²SCAN single point, 2 runs (30 atoms): 32 s (30 k-points) and 42 s (24 k-points) on 4 vCPUs (Intel Xeon).", "r²SCAN single point with band energies, 3 runs (cell with vacuum): from 3.0 min (90 atoms, 6 k-points, bands at 17 k-points) to 11 min (180 atoms, 4 k-points, bands at 14 k-points) on 16 vCPUs (Intel Xeon), summing to 19 min.", "r²SCAN single point with band energies (30 atoms, 15 k-points, bands at 1 k-point): 27 s on 4 vCPUs (Intel Xeon).", "HSE06 single point with band energies (30 atoms, 15 k-points, bands at 1 k-point): 51 s on 16 vCPUs (Intel Xeon).", "HSE06 single point, 3 runs (cell with vacuum): from 92 s (90 atoms, 2 k-points) to 4.8 min (120 atoms, 2 k-points) on 16 vCPUs (Intel Xeon), summing to 8.5 min.", "Together these used 22 vCPU-hours.", "These runs were for 3 cuts of its faces together."]}}